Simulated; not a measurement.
{"formula": "SrPt3P", "space_group": "P4/nmm", "property": "orbital make-up of the electronic states", "method": {"name": "r²SCAN, with Löwdin's projections of the states", "program": "our DFT code", "known_error": "In our tests on 61 crystals, our DFT code and VASP agreed within 0.05 eV on a centre and 1 point on a share nine times in ten, but another choice of orbitals often changes a share by 10 to 60% of itself, and typically moves a centre by 0.1 eV, or by 0.3 for an early metal's d and 0.7 for a metal's p."}, "notes": ["Our DFT code projects the states on free atoms' orbitals, made orthogonal by Löwdin's method, and our own script averages over energy, so counts and shares are approximate.", "A shell's centre is the mean energy of the middle 80% of its filled states, over all its element's atoms, and its marks are the means around their 10% and 90% points. Its count includes its share of the bonds, so a formally empty shell has one too.", "Energies are from the Fermi level, and states are counted down to −12 eV, or −17 for P 3p. A shell may have gaps between its marks, so its centre is a mean and needn't be a level. Weight in a distant band can pull a mark far out, and the centre too.", "Densities of states are of both spins, and are converged to about 5%, except beside narrow peaks and in dips. Those at the Fermi level are averaged over about 0.1 eV, so beside a steep edge they take in its tail.", "The rest of the states lies in shells that aren't named, such as most elements' outer s, or in no orbital, as between the atoms. Most metals' empty p shells aren't projected on, so their neighbours' counts and shares take in part of that weight.", "The empty d shell of Sr is projected on for the shares, and not for the counts.", "The d shell of Sr is wide enough to take in part of the neighbours' states, so its weight at the Fermi level can be too high.", "These states are calculated without spin–orbit coupling, which would split Pt 5d."], "structure": {"origin_choice": 2, "cell": {"a": 5.834, "c": 5.416}, "sites": [["Sr", "2a", 0.75, 0.25, 0], ["Pt", "2c", 0.25, 0.25, 0.1367], ["Pt", "4e", 0, 0, 0.5], ["P", "2c", 0.25, 0.25, 0.724]], "relaxed_in": "r²SCAN", "starting_structure": "a calculated one from the Materials Cloud three-dimensional crystals database, as copied in the data set Massive Atomic Diversity"}, "values": {"filled_shells": {"Pt 5d": {"electrons_per_atom": 9.0, "centre_eV": -3.37, "lower_mark_eV": -5.6, "upper_mark_eV": -1.5}, "P 3p": {"electrons_per_atom": 3.7, "centre_eV": -5.29, "lower_mark_eV": -7.5, "upper_mark_eV": -1.3}}, "states_at_the_fermi_level_per_eV_per_atom": 0.44, "mean_states_per_eV_per_atom_in_ranges_from_the_fermi_level": {"−1.5 to 0 eV": 0.51, "−0.3 to 0 eV": 0.47, "0 to 0.3 eV": 0.4, "0 to 1.5 eV": 0.38}, "shares_at_the_fermi_level_percent": {"Pt 5d": 57, "P 3p": 24, "Sr 4d": 5, "the rest": 14}, "states_at_the_fermi_level_per_eV_per_atom_of_its_element": {"Sr 4d": 0.11, "Pt 5d": 0.42, "P 3p": 0.53}}, "ground_state": {"method": "r²SCAN", "program": "our DFT code", "energy_above_hull_meV_per_atom": 0, "magnetic_order": "none"}, "notes_on_the_results": {"notes": ["Within 1.5 eV of the Fermi level the density of states, per eV and atom and averaged over about 0.1 eV, is highest (1.00) at −1.35 eV. Within 1.5 eV of the Fermi level it is lowest (0.15) at −0.60 eV."]}, "run_times": {"this_property": ["Our DFT code, r²SCAN single point with density of states, 2 runs (10 atoms, 252 k-points, 1,452-point k-mesh for the density of states): 10 to 19 s each on 16 vCPUs.", "Of these, the runs added for the analysis of the shells used 2.7 vCPU-minutes.", "Of these, the runs added for the analysis of the Fermi level used 5.1 vCPU-minutes."]}}